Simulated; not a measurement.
{"material": "amorphous SiO₂/largely crystalline HfO₂ with an oxide layer of 50% Gd and 50% Sm, at 3.6×10¹⁴ cations/cm²", "family": "thinner and thicker dipole layers between amorphous silica and largely crystalline hafnia", "design": {"dopant": "Sm", "codopant": "Gd", "share": 50, "cations": 4}, "added_cations_1e14_per_cm2": {"Gd": 1.81, "Sm": 1.81}, "method": "Learned potentials made this structure. NEP89 quenched the two films, and PET-MAD relaxed them, and then, with every mass set to 25 u, melted the middle of the stack at 5000 K, held it at 3200 K for 4.5 ps, cooled it to 1400 K in 9 ps and then to 100 K, and relaxed it. r²SCAN in VASP at 420 eV (PAW, Γ point, dipole correction) then relaxed it for up to 12 steps, towards 0.12 eV/Å. Atoms tagged 0 stayed where the potentials put them, and those tagged 2 moved as one body. A threshold shift is the vacuum step of a blank, which is the same stack with a layer of HfO₂, less this stack's. The learned potential is poor for open 4f shells, so it melted Y in place of Gd, and only the DFT relaxation tells the two apart. There Gd is trivalent, with its 4f electrons held in the core, so their levels are left out of the gap. The learned potential is poor for open 4f shells, so it melted Y in place of Sm, and only the DFT relaxation tells the two apart. There Sm is trivalent, with its 4f electrons held in the core, so their levels are left out of the gap. Our DFT code has no PAW file of Eu, Gd or Yb with 4f in the core, so VASP calculated these cells. The undoped ones are our DFT code's. The blank's layer has as many cations as this one. What HSE06 adds to the blank is taken from a blank with eight. No cell was tested for whether bonds still join the silica to the hafnia.", "check_against_measurements": "At this dose the method failed its check. With La, Al and Y, mean shifts from the blank were 0.165 V off, where predicting no shift gives 0.166, though the three came out in the measured order. From the stack with no layer, which wasn't the check's zero, they were 0.05 V off. The measured values were interpolated or scaled from other doses, and the other elements and quantities are unchecked at this one. Measured with Gd alone, in other stacks: about −0.35 V from a cap of unknown dose, though +0.11 V without the gate's silicon overlayer (Caraveo-Frescas et al., Applied Physics Letters, 2012). No measured shift was compared for Sm.", "limits": "There is no silicon channel, gate metal or fixed charge, and the layer was put at the interface by hand. The potentials have no explicit long-range electrostatics. PET-MAD's energies favour large dipoles more than r²SCAN's do, so it probably exaggerates differences between layers. The slab's free faces can set its gap. The melt's height is fixed by an assumed volume for each oxide, which the added thickness mostly repeats.", "note": "This is one small glass. Its step scatters from glass to glass by 0.6 to 1.2 V, depending on the layer, so only the mean of many is a prediction. A state's shares are of its weight inside VASP's PAW spheres, and another division would give other shares.", "caution": "Some of these results are doubtful; see the notes after them.", "zero_of_the_shifts": "The blank only adds HfO₂ to HfO₂, which should shift nothing, yet its vacuum step lies 0.21 ± 0.05 V from that of the stack with no layer, for an unknown cause. So the zero of these shifts is unsure by about that much, and those from the blank were mostly more negative than the measured ones.", "threshold_shift_of_all_cells_V": {"mean": -0.301, "standard_error": 0.076, "cells": 128, "mean_from_the_stack_with_no_layer": -0.088}, "r2SCAN": {"vacuum_step_hafnia_less_silica_eV": -1.245, "slab_gap_eV": 4.366, "highest_filled_state_shares": {"O": 0.91, "Si": 0.0, "Hf": 0.06, "Sm": 0.02, "Gd": 0.01}, "lowest_empty_state_shares": {"O": 0.15, "Si": 0.0, "Hf": 0.85, "Sm": 0.0, "Gd": 0.0}, "threshold_shift_V": -0.637, "largest_force_left_eV_per_angstrom": 0.107, "dopants": {"Gd": {"effective_coordination_number": 5.72, "oxygen_bond_angstrom": 2.299, "share_of_its_oxygens_on_Si": 0.6, "share_of_its_oxygens_on_Hf": 0.6}, "Sm": {"effective_coordination_number": 4.93, "oxygen_bond_angstrom": 2.305, "share_of_its_oxygens_on_Si": 0.7, "share_of_its_oxygens_on_Hf": 0.5}}, "Si_O_Si_bridges": 42, "oxygens_on_one_Si": 12, "O_O_bonds": 0}, "structure_from_the_learned_potentials": {"cell_angstrom": [10.5, 10.5, 28.0], "elements": "O O Si O O O O Si O O O Si O O O Si O Si Si O O O O O O O Si O Si Si O O O Si O O Si O Si O Si O O O O Si O O Si O Si O O O O Si O O Si O O Si Si O O Si Si O Si Si O O O Hf O Hf O Hf Hf Hf Hf Hf O O O O O Hf O O O O O O O Hf O Hf O Hf O Hf O O Hf O Hf O Hf O O O Hf O O O O Hf O O O O O Hf O Hf Hf O O O Hf O Hf O O O O Hf O Hf O O O O O O Sm O Sm Gd O O O Gd", "tags": "0111011001111001111101001101100101010000011001100000110001111011000011011112221212222212111212112221222111221211112221221212112112111111222221211111111111", "positions_angstrom": [[8.967, 6.445, 8.296], [8.482, 2.055, 15.651], [1.258, 3.28, 12.07], [5.099, 6.817, 9.831], [9.405, 0.626, 8.182], [2.11, 6.995, 13.776], [9.251, 5.142, 10.429], [9.169, 3.607, 6.427], [5.308, 5.463, 5.468], [3.909, 10.066, 14.437], [6.609, 3.391, 14.901], [1.034, 8.218, 13.421], [1.954, 9.22, 12.387], [7.286, 8.563, 8.06], [1.901, 3.538, 7.709], [7.637, 1.597, 11.468], [7.966, 1.628, 13.051], [2.029, 4.31, 9.145], [9.719, 10.458, 9.664], [2.704, 9.415, 9.715], [4.008, 9.13, 7.549], [3.609, 4.754, 9.3], [6.119, 5.39, 7.901], [0.86, 5.498, 8.969], [5.434, 9.338, 10.516], [10.201, 7.816, 12.691], [3.455, 10.267, 8.544], [8.129, 5.125, 12.816], [2.096, 10.151, 11.035], [6.698, 5.622, 6.349], [3.082, 10.198, 5.387], [8.549, 0.516, 10.665], [2.336, 0.606, 7.72], [7.372, 1.972, 14.509], [7.866, 4.524, 6.002], [3.478, 0.523, 11.42], [9.377, 0.523, 6.555], [7.292, 7.122, 5.993], [1.704, 3.716, 6.106], [3.676, 7.601, 5.253], [1.979, 0.696, 6.125], [0.648, 0.218, 10.478], [6.132, 7.699, 12.298], [3.804, 6.419, 7.433], [4.608, 0.813, 9.067], [2.844, 5.449, 13.748], [6.056, 1.259, 11.306], [8.884, 2.026, 6.103], [8.414, 7.812, 8.97], [9.402, 3.874, 8.012], [4.685, 5.792, 8.624], [0.396, 0.261, 5.978], [1.669, 3.383, 10.45], [1.628, 1.946, 12.9], [2.661, 4.949, 5.543], [9.754, 5.168, 8.917], [0.123, 4.007, 5.745], [7.856, 3.109, 10.981], [4.866, 0.456, 15.392], [4.298, 5.905, 13.147], [7.6, 7.558, 10.35], [7.172, 8.71, 6.426], [8.824, 4.227, 11.687], [1.937, 4.594, 12.745], [8.358, 9.813, 6.057], [4.127, 9.036, 5.932], [3.829, 6.07, 5.85], [2.122, 2.226, 5.549], [6.026, 7.829, 10.701], [4.918, 0.375, 10.621], [5.762, 9.239, 5.76], [9.6, 8.853, 9.377], [7.343, 4.5, 19.067], [7.483, 3.381, 16.943], [2.113, 9.178, 17.115], [3.829, 9.363, 21.212], [0.327, 5.482, 22.692], [2.076, 1.526, 22.316], [3.966, 8.277, 17.297], [7.324, 4.119, 21.222], [5.607, 5.721, 18.561], [2.077, 6.779, 22.32], [9.067, 5.529, 20.741], [7.329, 7.927, 22.747], [9.065, 0.278, 20.729], [0.327, 7.924, 22.743], [3.57, 1.542, 18.476], [0.326, 4.116, 21.218], [3.861, 9.594, 19.08], [0.885, 9.136, 14.772], [7.234, 10.032, 19.047], [5.58, 8.248, 20.932], [5.308, 4.491, 16.977], [2.076, 5.528, 20.737], [1.204, 1.264, 16.645], [0.104, 8.336, 16.799], [7.324, 2.674, 22.745], [7.326, 9.365, 21.212], [9.073, 3.002, 20.929], [9.12, 5.574, 18.488], [9.076, 8.249, 20.928], [0.326, 9.364, 21.214], [7.321, 0.232, 22.687], [0.266, 4.358, 19.135], [7.613, 7.794, 16.611], [0.288, 9.466, 18.973], [9.072, 1.528, 22.315], [5.575, 3.002, 20.931], [1.954, 0.23, 18.513], [5.578, 5.531, 20.739], [5.954, 2.116, 17.636], [5.921, 7.646, 17.919], [0.178, 2.789, 17.567], [6.281, 0.761, 14.722], [3.828, 0.229, 22.685], [2.078, 2.999, 20.926], [0.327, 2.672, 22.738], [9.103, 0.222, 18.612], [5.574, 0.279, 20.727], [3.827, 7.923, 22.743], [7.369, 5.749, 16.985], [2.077, 8.249, 20.928], [8.991, 9.633, 16.903], [5.578, 6.778, 22.325], [5.136, 10.061, 16.762], [3.877, 3.077, 17.198], [5.574, 1.525, 22.315], [0.792, 6.605, 17.701], [3.927, 4.287, 19.08], [0.318, 0.231, 22.685], [5.44, 0.471, 18.643], [9.298, 7.442, 15.48], [2.074, 5.408, 18.62], [10.152, 3.459, 12.2], [4.188, 7.316, 15.633], [8.694, 2.1, 18.106], [7.323, 5.482, 22.703], [9.075, 6.779, 22.324], [3.823, 2.671, 22.745], [3.827, 4.115, 21.219], [2.074, 0.276, 20.732], [0.437, 1.504, 19.054], [3.826, 5.481, 22.694], [3.642, 6.689, 18.46], [6.648, 7.442, 14.833], [3.304, 4.677, 15.092], [8.248, 7.188, 13.265], [1.999, 3.822, 17.343], [1.93, 0.691, 14.621], [4.425, 8.07, 13.634], [3.889, 1.739, 15.638], [8.947, 7.477, 18.171], [9.399, 4.272, 16.957], [5.512, 5.374, 14.953]]}, "structure_after_r2SCAN": {"cell_angstrom": [10.5, 10.5, 28.0], "elements": "O O Si O O O O Si O O O Si O O O Si O Si Si O O O O O O O Si O Si Si O O O Si O O Si O Si O Si O O O O Si O O Si O Si O O O O Si O O Si O O Si Si O O Si Si O Si Si O O O Hf O Hf O Hf Hf Hf Hf Hf O O O O O Hf O O O O O O O Hf O Hf O Hf O Hf O O Hf O Hf O Hf O O O Hf O O O O Hf O O O O O Hf O Hf Hf O O O Hf O Hf O O O O Hf O Hf O O O O O O Sm O Sm Gd O O O Gd", "tags": "0111011001111001111101001101100101010000011001100000110001111011000011011112221212222212111212112221222111221211112221221212112112111111222221211111111111", "positions_angstrom": [[8.967, 6.445, 8.296], [8.525, 2.005, 15.616], [1.149, 3.102, 11.952], [5.062, 6.844, 9.787], [9.405, 0.626, 8.182], [1.98, 6.768, 13.572], [9.212, 5.114, 10.416], [9.169, 3.607, 6.427], [5.308, 5.463, 5.468], [3.899, 10.014, 14.195], [6.589, 3.297, 14.831], [0.94, 8.013, 13.225], [1.917, 9.116, 12.32], [7.286, 8.563, 8.06], [1.901, 3.538, 7.709], [7.619, 1.552, 11.452], [8.0, 1.543, 13.026], [2.021, 4.308, 9.133], [9.704, 10.439, 9.642], [2.696, 9.422, 9.71], [4.008, 9.13, 7.549], [3.599, 4.756, 9.306], [6.119, 5.39, 7.901], [0.86, 5.498, 8.969], [5.449, 9.34, 10.491], [10.165, 7.643, 12.393], [3.455, 10.267, 8.544], [8.01, 5.047, 12.781], [2.064, 10.165, 11.029], [6.698, 5.622, 6.349], [3.082, 10.198, 5.387], [8.523, 0.475, 10.639], [2.336, 0.606, 7.72], [7.401, 1.894, 14.483], [7.866, 4.524, 6.002], [3.474, 0.481, 11.422], [9.377, 0.523, 6.555], [7.292, 7.122, 5.993], [1.704, 3.716, 6.106], [3.676, 7.601, 5.253], [1.979, 0.696, 6.125], [0.626, 0.193, 10.422], [6.007, 7.588, 12.223], [3.804, 6.419, 7.433], [4.608, 0.813, 9.067], [2.768, 5.252, 13.683], [6.036, 1.229, 11.335], [8.884, 2.026, 6.103], [8.414, 7.812, 8.97], [9.402, 3.874, 8.012], [4.685, 5.792, 8.624], [0.396, 0.261, 5.978], [1.602, 3.33, 10.374], [1.428, 1.644, 12.584], [2.661, 4.949, 5.543], [9.754, 5.168, 8.917], [0.123, 4.007, 5.745], [7.794, 3.062, 10.942], [4.778, 0.409, 15.211], [4.201, 5.699, 13.055], [7.582, 7.565, 10.346], [7.172, 8.71, 6.426], [8.748, 4.185, 11.649], [1.914, 4.26, 12.78], [8.358, 9.813, 6.057], [4.127, 9.036, 5.932], [3.829, 6.07, 5.85], [2.122, 2.226, 5.549], [5.999, 7.827, 10.649], [4.909, 0.365, 10.621], [5.762, 9.239, 5.76], [9.602, 8.838, 9.359], [7.02, 4.444, 18.835], [7.178, 3.33, 16.899], [1.837, 9.15, 16.88], [3.493, 9.317, 20.948], [-0.009, 5.436, 22.428], [1.74, 1.48, 22.052], [3.67, 8.212, 17.092], [6.988, 4.073, 20.958], [5.274, 5.68, 18.342], [1.741, 6.733, 22.056], [8.731, 5.483, 20.477], [6.993, 7.881, 22.483], [8.728, 0.232, 20.465], [-0.01, 7.878, 22.479], [3.252, 1.49, 18.148], [-0.01, 4.07, 20.954], [3.532, 9.549, 18.842], [0.694, 8.864, 14.597], [6.907, 9.949, 18.793], [5.243, 8.202, 20.668], [5.12, 4.391, 16.805], [1.74, 5.482, 20.473], [0.933, 1.189, 16.39], [-0.182, 8.277, 16.646], [6.988, 2.628, 22.481], [6.99, 9.319, 20.949], [8.737, 2.956, 20.665], [8.83, 5.574, 18.263], [8.74, 8.203, 20.665], [-0.011, 9.318, 20.95], [6.985, 0.186, 22.423], [-0.066, 4.293, 18.888], [7.307, 7.864, 16.509], [-0.026, 9.428, 18.712], [8.736, 1.482, 22.051], [5.239, 2.956, 20.667], [1.651, 0.221, 18.248], [5.242, 5.485, 20.475], [5.657, 2.031, 17.414], [5.585, 7.6, 17.754], [-0.208, 2.695, 17.225], [6.268, 0.715, 14.697], [3.492, 0.183, 22.422], [1.742, 2.953, 20.662], [-0.009, 2.626, 22.474], [8.771, 0.177, 18.385], [5.238, 0.233, 20.463], [3.491, 7.877, 22.479], [7.077, 5.801, 16.84], [1.741, 8.203, 20.664], [8.69, 9.611, 16.664], [5.242, 6.732, 22.061], [4.91, 9.97, 16.575], [3.573, 3.079, 16.874], [5.238, 1.479, 22.052], [0.446, 6.524, 17.49], [3.584, 4.225, 18.805], [-0.018, 0.185, 22.421], [5.098, 0.43, 18.413], [9.009, 7.4, 15.362], [1.731, 5.292, 18.365], [10.073, 3.406, 12.152], [3.926, 7.239, 15.45], [8.329, 2.069, 18.025], [6.987, 5.436, 22.439], [8.739, 6.733, 22.061], [3.487, 2.625, 22.481], [3.491, 4.069, 20.956], [1.738, 0.23, 20.469], [0.1, 1.45, 18.735], [3.49, 5.435, 22.43], [3.293, 6.595, 18.174], [6.398, 7.494, 14.741], [3.214, 4.539, 15.08], [8.155, 7.192, 13.171], [1.636, 3.723, 17.084], [1.765, 0.466, 14.438], [4.22, 7.97, 13.436], [3.747, 1.661, 15.413], [8.676, 7.491, 18.003], [9.052, 4.258, 16.768], [5.524, 5.333, 14.814]]}, "notes_on_the_results": {"known_limit": "Where our DFT code holds a lanthanide's 4f shell in the core, it uses pslibrary's PAW files with an added f projector. That projector was set by agreement with VASP, so a repeat in VASP isn't wholly independent. "}, "run_times": ["melt and quench of 2 cells with the learned potential PET-MAD, 64 runs (154 atoms): 2,703 to 4,880 s each on 4 vCPUs (AMD EPYC).", "r²SCAN relaxation in VASP, 128 runs (154 atoms): 825 to 3,685 s each on 16 vCPUs (AMD EPYC, Intel Xeon).", "HSE06 single point in VASP, 4 runs (154 atoms): 1,452 to 1,565 s each on 16 vCPUs (AMD EPYC)."]}